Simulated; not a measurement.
{"material": "amorphous SiO₂/largely crystalline HfO₂ with an oxide layer of 75% Pr and 25% Sc", "family": "dipole layers between amorphous silica and largely crystalline hafnia", "design": {"dopant": "Pr", "codopant": "Sc", "share": 25}, "added_cations_1e14_per_cm2": {"Pr": 5.44, "Sc": 1.81}, "method": "Learned potentials made this structure. NEP89 quenched the two films, and PET-MAD relaxed them, and then, with every mass set to 25 u, melted the middle of the stack at 5000 K, held it at 3200 K for 4.5 ps, cooled it to 1400 K in 9 ps and then to 100 K, and relaxed it. r²SCAN in our DFT code at 500 eV (PAW, Γ point, dipole correction) then relaxed it for up to 12 steps, towards 0.12 eV/Å. Atoms tagged 0 stayed where the potentials put them, and those tagged 2 moved as one body. The undoped stacks' and crystalline oxides' values were calculated beforehand in our DFT code, with the same PAW files. A threshold shift is the vacuum step of a blank, which is the same stack with a layer of HfO₂, less this stack's. The learned potential is poor for open 4f shells, so it melted La in place of Pr, and only the DFT relaxation tells the two apart. There Pr is trivalent, with its 4f electrons held in the core, so their levels are left out of the gap.", "check_against_measurements": "This method missed its check: for six elements, differences between mean shifts were 0.32 V off, where 0.25 was allowed and predicting no change gives 0.44. That supports a large change's direction, and not its size. The other quantities are unchecked. No measured shift was compared for Pr. Measured with Sc alone, in other stacks: −0.05 V for a whole film of its oxide, with fixed charge taken out (Adachi et al., ECS Transactions 11(4), 157, 2007).", "limits": "There is no silicon channel, gate metal or fixed charge, and the layer was put at the interface by hand. The potentials have no explicit long-range electrostatics. PET-MAD's energies favour large dipoles more than r²SCAN's do, so it probably exaggerates differences between layers. The slab's free faces can set its gap. The melt's height is fixed by an assumed volume for each oxide, which the added thickness mostly repeats.", "note": "This is one small glass. Its step scatters from glass to glass by 0.6 to 1.2 V, depending on the layer, so only the mean of many is a prediction. A state's shares are as our DFT code divides it among the atoms, and another division would give other shares.", "caution": "Some of these results are doubtful; see the notes after them.", "zero_of_the_shifts": "The blank only adds HfO₂ to HfO₂, which should shift nothing, yet its vacuum step lies 0.26 ± 0.05 V from that of the stack with no layer, for an unknown cause. So the zero of these shifts is unsure by about that much, and those from the blank were mostly more negative than the measured ones.", "threshold_shift_of_all_cells_V": {"mean": -0.651, "standard_error": 0.072, "cells": 128, "mean_from_the_stack_with_no_layer": -0.387}, "r2SCAN": {"vacuum_step_hafnia_less_silica_eV": -1.197, "slab_gap_eV": 4.174, "highest_filled_state_shares": {"O": 0.94, "Si": 0.01, "Hf": 0.01, "Pr": 0.02, "Sc": 0.01}, "lowest_empty_state_shares": {"O": 0.39, "Si": 0.0, "Hf": 0.6, "Pr": 0.0, "Sc": 0.0}, "threshold_shift_V": -0.231, "largest_force_left_eV_per_angstrom": 0.1, "dopants": {"Pr": {"effective_coordination_number": 5.63, "oxygen_bond_angstrom": 2.416, "share_of_its_oxygens_on_Si": 0.41, "share_of_its_oxygens_on_Hf": 0.5}, "Sc": {"effective_coordination_number": 4.09, "oxygen_bond_angstrom": 2.025, "share_of_its_oxygens_on_Si": 0.56, "share_of_its_oxygens_on_Hf": 0.22}}, "Si_O_Si_bridges": 43, "oxygens_on_one_Si": 10, "O_O_bonds": 0}, "structure_from_the_learned_potentials": {"cell_angstrom": [10.5, 10.5, 29.0], "elements": "O Si Si Si O O O Si O O O Si Si O Si O Si Si Si O Si O O Si O O O Si Si O O O O O Si O O Si O O Si O O O O Si O O Si O O O O Si O Si O O O Si Si O O Si O O O O O O O O O O O O O O O Hf O O O Hf O O O Hf O O Hf O Hf O O O O Hf O O O Hf O O Hf O O Hf Hf Hf O O O Hf O Hf O O O O O Hf Hf Hf Hf O O O Hf Hf O O Hf O O O Hf Hf Hf O Hf O O O Pr O Sc O O Sc O O O O Pr Pr O O O O Pr O Pr Pr", "tags": "00111100000110111001000110100110001110100111110011010100111110001101111012212111111212121221211121122221122121122121221212122111122212221121222111111111111111111111", "positions_angstrom": [[3.377, 3.662, 5.759], [4.443, 4.417, 6.743], [6.475, 7.545, 9.723], [3.464, 0.446, 13.065], [2.766, 8.611, 10.82], [0.474, 2.751, 12.128], [4.053, 10.207, 8.208], [3.452, 9.07, 7.205], [10.32, 10.194, 5.572], [0.429, 7.787, 6.856], [9.6, 4.135, 7.07], [2.26, 6.157, 13.47], [4.997, 0.437, 9.303], [0.727, 4.237, 5.115], [6.142, 2.092, 13.482], [4.329, 1.843, 9.559], [1.268, 8.062, 11.167], [1.226, 7.245, 8.204], [0.24, 4.218, 8.189], [3.855, 6.161, 13.536], [5.361, 7.169, 6.687], [0.87, 9.965, 8.027], [9.397, 2.346, 5.082], [4.265, 8.803, 11.323], [0.63, 1.313, 9.939], [4.699, 8.564, 6.301], [6.532, 2.575, 11.983], [9.644, 3.925, 5.484], [10.428, 0.563, 8.702], [0.258, 9.059, 11.914], [9.084, 10.277, 9.018], [4.219, 6.012, 6.62], [7.773, 5.666, 7.715], [6.551, 6.678, 5.695], [1.518, 2.076, 11.07], [4.64, 1.5, 13.309], [9.612, 4.401, 9.432], [0.819, 9.331, 6.527], [3.147, 1.427, 18.119], [2.749, 7.837, 8.042], [1.814, 3.294, 5.962], [7.326, 8.84, 10.108], [4.905, 10.124, 10.68], [2.646, 0.309, 14.423], [6.553, 5.166, 12.307], [0.208, 3.908, 13.26], [6.019, 4.172, 6.35], [0.948, 5.666, 8.3], [7.792, 10.402, 9.963], [6.588, 0.583, 9.052], [9.992, 1.498, 7.449], [7.646, 6.401, 10.047], [1.41, 1.772, 5.551], [3.842, 3.346, 9.714], [2.364, 9.515, 6.076], [7.235, 5.285, 6.205], [1.67, 4.6, 13.628], [2.306, 3.265, 10.275], [0.676, 7.695, 9.681], [8.093, 5.032, 9.192], [6.248, 3.992, 11.27], [4.112, 3.984, 8.268], [5.928, 7.349, 8.215], [10.37, 1.303, 5.868], [7.086, 3.957, 9.844], [2.495, 1.037, 11.86], [1.483, 3.366, 7.56], [8.288, 0.557, 11.314], [5.256, 7.568, 10.853], [1.569, 6.735, 12.089], [4.68, 4.129, 10.832], [8.346, 4.826, 5.089], [0.12, 1.419, 17.956], [3.274, 5.239, 22.101], [10.273, 10.488, 22.098], [10.249, 6.209, 18.277], [6.773, 7.766, 21.91], [4.953, 6.819, 20.153], [5.039, 5.635, 16.269], [3.152, 7.89, 19.802], [4.987, 1.698, 20.149], [1.27, 3.696, 19.696], [8.148, 10.432, 16.604], [10.274, 3.765, 23.486], [1.463, 9.045, 20.161], [8.522, 2.472, 23.858], [6.468, 1.695, 17.934], [1.524, 1.102, 22.38], [1.536, 1.238, 20.247], [5.023, 7.724, 23.866], [3.274, 3.764, 23.483], [6.832, 6.883, 14.315], [5.026, 1.101, 22.38], [10.225, 3.205, 14.652], [1.591, 6.53, 20.229], [4.099, 9.373, 12.882], [3.272, 2.513, 21.897], [4.962, 0.29, 18.1], [8.78, 3.629, 19.306], [1.528, 4.912, 23.917], [3.274, 10.486, 22.095], [8.524, 6.357, 22.398], [1.523, 2.471, 23.851], [3.113, 6.739, 18.084], [8.258, 5.38, 18.458], [8.524, 10.168, 23.914], [10.275, 5.241, 22.105], [6.918, 8.087, 19.849], [10.273, 9.021, 23.493], [1.526, 10.373, 18.605], [5.662, 9.525, 19.418], [5.024, 2.47, 23.852], [10.266, 2.517, 21.899], [5.023, 5.701, 18.169], [5.024, 4.91, 23.916], [10.22, 7.844, 19.76], [10.265, 7.768, 21.912], [8.521, 7.725, 23.872], [3.288, 9.357, 18.367], [6.772, 2.514, 21.898], [6.412, 4.391, 18.968], [8.523, 1.104, 22.383], [6.9, 2.536, 19.689], [5.026, 6.353, 22.394], [6.775, 3.764, 23.486], [9.322, 7.972, 15.599], [8.484, 1.339, 20.276], [8.454, 4.618, 16.646], [9.911, 9.67, 16.298], [3.274, 9.02, 23.49], [6.776, 5.24, 22.102], [1.525, 10.167, 23.911], [10.211, 2.319, 19.725], [5.023, 10.166, 23.912], [1.521, 7.725, 23.864], [8.526, 4.912, 23.918], [1.683, 5.235, 18.47], [3.129, 2.615, 19.765], [6.774, 9.019, 23.492], [9.696, 5.136, 13.067], [1.524, 6.354, 22.394], [6.775, 10.486, 22.098], [3.272, 7.764, 21.909], [8.523, 6.479, 20.272], [10.228, 5.766, 15.634], [1.31, 4.358, 16.774], [9.43, 10.355, 12.789], [10.116, 0.472, 14.724], [6.198, 3.341, 14.536], [5.562, 5.39, 14.313], [3.619, 4.292, 18.824], [1.682, 7.037, 14.733], [5.016, 9.901, 16.338], [1.507, 10.171, 16.528], [8.24, 6.845, 12.494], [1.431, 1.939, 15.742], [8.172, 8.983, 13.198], [6.836, 6.899, 18.176], [0.076, 8.973, 18.118], [7.14, 0.998, 14.138], [6.943, 9.057, 15.098], [8.614, 9.008, 19.865], [3.068, 8.728, 15.732], [8.032, 2.244, 15.933]]}, "structure_after_r2SCAN": {"cell_angstrom": [10.5, 10.5, 29.0], "elements": "O Si Si Si O O O Si O O O Si Si O Si O Si Si Si O Si O O Si O O O Si Si O O O O O Si O O Si O O Si O O O O Si O O Si O O O O Si O Si O O O Si Si O O Si O O O O O O O O O O O O O O O Hf O O O Hf O O O Hf O O Hf O Hf O O O O Hf O O O Hf O O Hf O O Hf Hf Hf O O O Hf O Hf O O O O O Hf Hf Hf Hf O O O Hf Hf O O Hf O O O Hf Hf Hf O Hf O O O Pr O Sc O O Sc O O O O Pr Pr O O O O Pr O Pr Pr", "tags": "00111100000110111001000110100110001110100111110011010100111110001101111012212111111212121221211121122221122121122121221212122111122212221121222111111111111111111111", "positions_angstrom": [[3.377, 3.662, 5.759], [4.443, 4.417, 6.743], [6.489, 7.52, 9.724], [3.392, 0.392, 13.022], [2.758, 8.484, 10.865], [0.392, 2.597, 12.057], [4.053, 10.207, 8.208], [3.452, 9.07, 7.205], [10.32, 10.194, 5.572], [0.429, 7.787, 6.856], [9.6, 4.135, 7.07], [2.145, 5.938, 13.419], [4.978, 0.425, 9.318], [0.727, 4.237, 5.115], [6.1, 1.912, 13.371], [4.278, 1.82, 9.561], [1.242, 7.949, 11.182], [1.226, 7.245, 8.204], [0.24, 4.218, 8.189], [3.736, 6.113, 13.582], [5.361, 7.169, 6.687], [0.87, 9.965, 8.027], [9.397, 2.346, 5.082], [4.257, 8.734, 11.317], [0.657, 1.284, 9.902], [4.699, 8.564, 6.301], [6.409, 2.394, 11.851], [9.644, 3.925, 5.484], [10.428, 0.563, 8.702], [0.283, 8.946, 11.992], [9.073, 10.284, 8.979], [4.219, 6.012, 6.62], [7.773, 5.666, 7.715], [6.551, 6.678, 5.695], [1.512, 2.029, 11.037], [4.542, 1.448, 13.334], [9.61, 4.386, 9.429], [0.819, 9.331, 6.527], [2.907, 0.904, 17.959], [2.749, 7.837, 8.042], [1.814, 3.294, 5.962], [7.312, 8.837, 10.01], [4.858, 10.076, 10.677], [2.483, 0.193, 14.316], [6.525, 4.966, 12.308], [0.183, 3.691, 13.235], [6.019, 4.172, 6.35], [0.948, 5.666, 8.3], [7.782, 10.389, 9.921], [6.562, 0.605, 9.068], [9.992, 1.498, 7.449], [7.647, 6.364, 10.087], [1.41, 1.772, 5.551], [3.802, 3.328, 9.697], [2.364, 9.515, 6.076], [7.235, 5.285, 6.205], [1.676, 4.349, 13.499], [2.273, 3.257, 10.275], [0.66, 7.691, 9.676], [8.087, 5.012, 9.19], [6.211, 3.862, 11.21], [4.112, 3.984, 8.268], [5.928, 7.349, 8.215], [10.37, 1.303, 5.868], [7.078, 3.913, 9.808], [2.497, 0.973, 11.78], [1.483, 3.366, 7.56], [8.296, 0.518, 11.277], [5.285, 7.529, 10.872], [1.51, 6.566, 12.029], [4.654, 4.1, 10.807], [8.346, 4.826, 5.089], [-0.094, 0.904, 17.8], [3.036, 4.663, 21.973], [10.035, 9.912, 21.97], [10.044, 5.697, 18.158], [6.535, 7.191, 21.783], [4.734, 6.266, 20.06], [4.842, 4.948, 16.191], [2.947, 7.345, 19.671], [4.75, 1.099, 20.004], [1.034, 3.111, 19.592], [7.931, 9.976, 16.478], [10.036, 3.189, 23.358], [1.23, 8.473, 19.993], [8.284, 1.896, 23.73], [6.241, 1.181, 17.786], [1.285, 0.526, 22.252], [1.303, 0.638, 20.106], [4.785, 7.148, 23.738], [3.036, 3.188, 23.355], [6.616, 6.646, 14.345], [4.787, 0.525, 22.252], [10.18, 2.94, 14.582], [1.363, 5.976, 20.131], [4.078, 9.317, 12.887], [3.034, 1.937, 21.769], [4.739, -0.228, 17.987], [8.56, 3.0, 19.046], [1.289, 4.336, 23.789], [3.035, 9.91, 21.967], [8.285, 5.781, 22.27], [1.285, 1.895, 23.723], [2.924, 6.158, 18.02], [8.03, 4.82, 18.347], [8.286, 9.592, 23.786], [10.036, 4.665, 21.977], [6.671, 7.507, 19.723], [10.034, 8.445, 23.365], [1.319, 9.799, 18.437], [5.451, 8.958, 19.262], [4.786, 1.894, 23.724], [10.028, 1.941, 21.771], [4.801, 5.118, 18.073], [4.786, 4.335, 23.788], [9.987, 7.308, 19.624], [10.026, 7.192, 21.784], [8.283, 7.149, 23.745], [3.086, 8.823, 18.236], [6.534, 1.939, 21.77], [6.206, 3.835, 18.903], [8.285, 0.528, 22.255], [6.676, 1.964, 19.547], [4.788, 5.777, 22.266], [6.537, 3.188, 23.358], [9.15, 7.589, 15.286], [8.257, 0.772, 20.156], [8.275, 4.177, 16.511], [9.694, 9.218, 16.157], [3.036, 8.444, 23.362], [6.538, 4.664, 21.975], [1.287, 9.591, 23.783], [9.979, 1.736, 19.596], [4.784, 9.59, 23.784], [1.283, 7.149, 23.737], [8.287, 4.337, 23.79], [1.49, 4.687, 18.426], [2.888, 2.031, 19.646], [6.536, 8.443, 23.364], [9.691, 4.948, 13.126], [1.286, 5.778, 22.266], [6.536, 9.91, 21.97], [3.033, 7.188, 21.781], [8.307, 5.897, 20.148], [10.091, 5.378, 15.629], [1.154, 3.876, 16.699], [9.297, 10.166, 12.756], [9.855, 0.25, 14.746], [6.286, 3.111, 14.444], [5.438, 5.12, 14.279], [3.401, 3.719, 18.772], [1.46, 6.715, 14.689], [4.816, 9.48, 16.183], [1.283, 9.661, 16.348], [8.166, 6.589, 12.619], [1.21, 1.568, 15.789], [7.988, 8.803, 12.967], [6.594, 6.316, 18.065], [-0.208, 8.483, 17.972], [7.029, 0.725, 13.96], [6.715, 8.878, 14.881], [8.369, 8.426, 19.764], [2.897, 8.502, 15.303], [7.963, 1.844, 15.818]]}, "notes_on_the_results": {"known_limit": "Where our DFT code holds a lanthanide's 4f shell in the core, it uses pslibrary's PAW files with an added f projector. That projector was set by agreement with VASP, so a repeat in VASP isn't wholly independent. "}, "run_times": ["melt and quench of 2 cells with the learned potential PET-MAD, 64 runs (164 atoms): 2,229 to 6,141 s each on 4 vCPUs (AMD EPYC, Intel Xeon).", "r²SCAN relaxation in our DFT code, 128 runs (164 atoms): 141 to 1,591 s each on 16 vCPUs (AMD EPYC, Intel Xeon).", "HSE06 single point in our DFT code, 4 runs (164 atoms): 401 to 1,098 s each on 16 vCPUs (AMD EPYC, Intel Xeon)."]}